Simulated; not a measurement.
{"subject": "Diffusion of one Pb adatom on Zr(0001)", "series": ["Adatoms on Zr(0001), in which the adatom changes", "Pb adatoms on metals' close-packed faces, in which the substrate's metal changes"], "substrate": "The cell has Zr₆₄ and one adatom, in 12.74 × 12.74 Å at 60°, and is 22.8 Å high. It was cut from the hcp crystal (a = 3.185 Å in PBEsol, and r²SCAN+rVV10's c/a of 1.589), with close-packed rows along x, and its lowest 32 atoms are held. The clean slab was relaxed in each semilocal method, also from one random shake, which found nothing lower by over 0.02 eV. No other reconstruction was tried, whatever the real face does.", "method": {"PBEsol": "Plane-wave PAW in the DFT code, with a cutoff of 420 eV (the middle of a smooth one), 3 × 3 k-points centred on Γ, Gaussian smearing of 0.15 eV extrapolated to zero, and a dipole correction. Sites and saddles were run without spin, unless a test of each found a lower magnetic state. Each site and saddle is converged to 0.03 eV/Å on DFT's own forces, and each saddle's DFT curvature along its path is negative or nearly zero, unless a doubt says otherwise. Forces had an SCF tolerance of 1e-6 eV an atom, which is looser than the default. Each energy had the default, and the program's search for lower electronic states. In a magnetic slab that search keeps the order of the slab's moments.", "r²SCAN+rVV10": "Converged in the same way at its own lattice constant (+1.5%), with a cutoff of 450 eV. PBEsol's points didn't give its barriers, so it had a search of its own, from those paths.", "RPBE": "Converged in the same way at its own lattice constant (+2.4%), with a cutoff of 420 eV. Its points began at PBEsol's, and it had no search of its own for other sites or paths.", "search": "The learned potential PET-MAD-S v1.6.0 and then PET-OMAD-S v1.0.0, corrected to this case's 15 PBEsol points, proposed the structures. From 6 unlike places it found 2 sites and traced 2 paths between sites, and 6 exchanges with one surface atom, of which DFT followed the lowest if it came within about 0.6 eV of the hops. Every energy here is DFT's, but which sites a saddle joins, and the stability of each point in other directions, rest on that corrected potential. An exchange that DFT didn't follow can still end far below the adatom's lowest site.", "left_out": "The energies have no zero-point or thermal part, and no spin–orbit coupling. The cell is neutral, and the surface has no defects but those named."}, "known_errors": ["Against 87 measured barriers on flat faces, mostly of metals, r²SCAN+rVV10's median error is 26% (0.08 eV), more often too high than too low, which misses our mark of 20%. Between cases that share an adatom or a substrate and differ by over 0.1 eV, it has the right order in 169 of 186 pairs, with a mean error of 47% of the mean difference. The measurements have errors too, and those of different laboratories sometimes differ severalfold. On the 67 that all three have, the median errors are 25% in r²SCAN+rVV10, 26% in PBEsol and 19% in RPBE.", "Against 26 measured adsorption energies of metal atoms, nearly all on metals, r²SCAN+rVV10's median error is 26% (0.53 eV; always guessing the measured median gives 15%), and it binds too strongly in 21. That misses our mark of 10%.", "A harder search from other starts, begun on another potential, was made for 24 random cases of this sort. It changed none of 31 barriers by over 0.03 eV, and 2 more had a value in only one of the searches. Rearranged structures are only met by chance, and it met one over 0.1 eV below the usual search's lowest in 1 of those cases. In one its lowest site was 1.6 eV (20%) higher.", "In 15 random cases on flat metals, two more layers with a finer k-mesh and more vacuum changed barriers by a mean of 0.01 eV (2% of their mean size) and at most 0.03 eV, and adsorption energies by a mean of 0.04 eV (1% or less of their mean size) and at most 0.14 eV. In 1 case the larger cell gave no barrier. In one more the two cells' lowest sites were unlike structures, 2.8 eV apart.", "In 11 random cases on flat metals, a wider cell changed barriers by a mean of 0.01 eV (3% of their mean size) and at most 0.07 eV, and adsorption energies by a mean of 0.04 eV (1% of their mean size) and at most 0.11 eV. In one more the two cells' lowest sites were unlike structures, 1.1 eV apart."], "meanings": "An adsorption energy is from the clean slab and the free atom, and is negative where the atom binds. A barrier for hopping is the highest saddle on the lowest route that was found from the adatom's lowest site to a copy of it, less that site's energy. A structure counts as rearranged, and not as a site, if an atom of the slab has left its place, or if the adatom lies over 2 Å below where it would touch the slab from above (by covalent radii).", "doubts": ["Some of these results are doubtful; see the notes after them."], "energies_eV": {"barrier for hopping, in the easiest direction": {"PBEsol": 0.088, "r²SCAN+rVV10": 0.138, "RPBE": 0.103}, "adsorption energy": {"PBEsol": -4.095, "r²SCAN+rVV10": -4.029, "RPBE": -3.326}}, "agreement_between_methods": ["The barrier for hopping spans 0.050 eV among these 3 methods, or 46% of their mean size.", "The adsorption energy spans 0.769 eV among these 3 methods, or 20% of their mean size.", "They agree on the sign of each energy that more than one of them gives."], "rates_per_second": {"about": "At 25, 100, 250 and 400 °C, for crossing one copy of that saddle from the site that its barrier counts from, by transition-state theory with no tunnelling or recrossing. Every method takes PBEsol's prefactors, which treat the adatom alone, on a held slab, as a quantum harmonic oscillator. The prefactors haven't been checked against measurements, and an error of 0.1 eV in a barrier changes a rate 49-fold at 25 °C and 5.6-fold at 400 °C.", "hopping, in the easiest direction": {"prefactor": "1.1e12, 1.1e12, 1.1e12, 1.1e12 (from vibrations of 1.1, 1.1 and 2.5 THz at the site, and 1.1 and 2.4 THz across the saddle)", "note": "The barrier is under 3 kT from 100 °C in PBEsol, and from 250 °C in RPBE, and from 400 °C in r²SCAN+rVV10. The motion is then no longer by separate hops, and the rate is only a scale.", "PBEsol": "3.7e10, 7.3e10, 1.6e11, 2.5e11", "r²SCAN+rVV10": "5.2e9, 1.5e10, 5.3e10, 1.0e11", "RPBE": "2.0e10, 4.6e10, 1.1e11, 1.9e11", "fastest_over_slowest": "7, 4.7, 3, 2.4"}}, "routes_in_PBEsol": {"barrier for hopping, in the easiest direction": "Routes of this height span the whole plane. On the corrected potential one of them has 2 moves, of 1.8 and 1.8 Å, and advances by (-1.6, -2.8) Å."}, "sites_and_saddles_in_PBEsol": {"lowest site": {"place": "an hcp hollow (above an atom of the second layer)", "nearest_neighbours_A": "3 Zr at 3.04", "height_over_the_clean_slab's_outermost_atom_A": 2.4, "most_displaced_atom_of_the_slab": "Zr, by 0.13 Å", "adatom's_Hirshfeld_moment_muB": 0.0, "change_in_the_work_function_eV": 0.04, "atoms_around_the_adatom_A": "Pb 0.00 0.00 0.00; Zr 1.55 -0.90 -2.45; Zr -0.01 1.80 -2.45; Zr -1.56 -0.90 -2.45; Zr 3.18 1.84 -2.31; Zr 0.00 -3.68 -2.31; Zr -3.19 1.84 -2.31"}, "saddle of the hop": {"energy_over_the_lowest_site_eV": 0.088, "place": "0.3 Å from an fcc hollow (above no atom of the second layer)", "nearest_neighbours_A": "1 Zr at 3.00, 1 Zr at 3.01, 1 Zr at 3.13", "height_over_the_clean_slab's_outermost_atom_A": 2.29, "most_displaced_atom_of_the_slab": "Zr, by 0.21 Å", "adatom's_Hirshfeld_moment_muB": 0.0, "change_in_the_work_function_eV": 0.02, "adatom's_rough_share_of_the_motion_along_the_path": 0.72, "atoms_around_the_adatom_A": "Pb 0.00 0.00 0.00; Zr -1.62 0.66 -2.44; Zr 1.66 0.66 -2.43; Zr 0.01 -2.13 -2.29; Zr 0.02 3.25 -2.14; Zr -3.10 -2.09 -2.17; Zr 3.13 -2.10 -2.17"}}, "in_the_other_searches": {"r²SCAN+rVV10": {"lowest site": {"place": "an hcp hollow (above an atom of the second layer)", "nearest_neighbours_A": "1 Zr at 3.05, 2 Zr at 3.06", "size_of_the_adatom's_moment_muB": 0.15}, "saddle of the easiest hop": {"place": "0.7 Å from the site atop an atom", "nearest_neighbours_A": "1 Zr at 2.82", "size_of_the_adatom's_moment_muB": 0.07}}}, "clean_surface": {"work_function_eV": {"PBEsol": 4.28, "r²SCAN+rVV10": 4.06, "RPBE": 4.03}, "top_layer's_d_band_centre_from_the_Fermi_level_eV": {"PBEsol": {"Zr": 1.35}}, "largest_Hirshfeld_moment_of_an_atom_muB": {"PBEsol": 0.0, "r²SCAN+rVV10": 1.06, "RPBE": 0.62}}, "free_atom": {"moment_muB": {"PBEsol": 2.0, "r²SCAN+rVV10": 2.0, "RPBE": 2.0}, "has_fractional_occupations_in": ["PBEsol"]}, "notes_on_the_results": {"doubts": ["For the lowest site, saddle of the hop and clean slab, the program warned in RPBE that it couldn't confirm the electronic state as the lowest.", "The clean slab is magnetic in r²SCAN+rVV10 (up to 1.06 μB on an atom) and RPBE (up to 0.62 μB on an atom), but not in PBEsol. That magnetism may be an error of the functional, which its values then carry."]}, "run_times": ["r²SCAN+rVV10 relaxation of a bulk metal in the DFT code (2 atoms): 15 s on 8 vCPUs (AMD EPYC).", "r²SCAN+rVV10 relaxation of a clean slab (64 atoms): 4,417 s on 16 vCPUs (AMD EPYC).", "PBEsol relaxation of a bulk metal in the DFT code (2 atoms): 10 s on 8 vCPUs (AMD EPYC).", "PBEsol relaxation of a clean slab, 2 runs (64 atoms): 70 to 541 s each on 16 vCPUs (AMD EPYC).", "search for sites and paths on the learned potential PET-MAD-S v1.6.0 (65 atoms): 193 s on 8 vCPUs (Intel Xeon).", "PBEsol single points that steer the search in the DFT code, 3 runs (65 atoms): 14 to 21 s each on one H100.", "search for sites and paths on the learned potential PET-OMAD-S v1.0.0, corrected to the DFT points so far, 7 runs (65 atoms): 56 to 479 s each on 8 vCPUs (AMD EPYC, Intel Xeon).", "PBEsol points that settle a minimum, and its search for lower states, in the DFT code, 2 runs (65 atoms): 35 to 39 s each on one H100.", "PBEsol points that settle a saddle, and its search for lower states, in the DFT code (65 atoms): 36 s on one H100.", "PBEsol single point of a clean slab, with the search for lower states, in the DFT code (64 atoms): 431 s on 16 vCPUs (AMD EPYC).", "PBEsol states of a free atom in the DFT code (1 atoms): 67 s on 8 vCPUs (AMD EPYC).", "PBEsol single points for the adatom's vibrations in the DFT code, 2 runs (65 atoms): 21 to 23 s each on one H100.", "r²SCAN+rVV10 single point of a clean slab, with the search for lower states, in the DFT code (64 atoms): 990 s on 16 vCPUs (AMD EPYC).", "r²SCAN+rVV10 states of a free atom in the DFT code (1 atoms): 122 s on 8 vCPUs (AMD EPYC).", "r²SCAN+rVV10 points that settle a minimum, and its search for lower states, in the DFT code, 3 runs (65 atoms): 55 to 57 s each on one H100.", "r²SCAN+rVV10 points that settle a saddle, and its search for lower states, in the DFT code, 3 runs (65 atoms): 40 to 86 s each on one H100.", "r²SCAN+rVV10 single points that steer the search in the DFT code, 3 runs (65 atoms): 17 to 21 s each on one H100.", "RPBE relaxation of a bulk metal in the DFT code (2 atoms): 9 s on 8 vCPUs (AMD EPYC).", "RPBE relaxation of a clean slab, 2 runs (64 atoms): 153 to 916 s each on 16 vCPUs (Intel Xeon).", "RPBE single point of a clean slab, with the search for lower states, in the DFT code (64 atoms): 1,692 s on 16 vCPUs (Intel Xeon).", "RPBE states of a free atom in the DFT code (1 atoms): 34 s on 8 vCPUs (AMD EPYC).", "RPBE points that settle a minimum, and its search for lower states, in the DFT code, 2 runs (65 atoms): 49 to 52 s each on one H100.", "RPBE points that settle a saddle, and its search for lower states, in the DFT code (65 atoms): 83 s on one H100."]}